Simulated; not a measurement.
{"material": "TiAl on AlAs(110)", "family": "semiconductors under one contact", "design": {"semiconductor": "AlAs", "face": "(110)", "contact": "TiAl"}, "name": "TiAl on AlAs(110)", "semiconductor": "AlAs", "semiconductor_face": "(110)", "contact": "TiAl", "contact_structure": "L1₀", "contact_space_group": "P4/mmm", "spin": "none, so any magnetic order is left out", "terminating_element": null, "segregated_element": null, "method": "Periodic cells of alternating semiconductor and contact, each with two interfaces and its own orientation of the contact, which takes the strain. The learned potential PET-MAD chose each cell's endings and arrangement. Our DFT code then relaxed all but the semiconductor's middle in r²SCAN (PAW, 480 eV). A barrier joins r²SCAN's Fermi level to the bulk's HSE06 band edges through the electrostatic potential in that middle, with spin–orbit coupling in the valence edge. It and the interface energy are means of the cell's two interfaces. The interface energy is against the bulk semiconductor and the strained contact, whose strain energy is the learned potential's, at the chemical potentials given, and against the pure element for any added atoms. A relaxation has settled once its forces are under 0.12 eV/Å and the next step promises under 0.03 eV, or once they are under 0.35 eV/Å and two steps have gained under 0.03 eV.", "check_against_measurements": {"summary": "The calculated electron barriers were compared with 84 published values, for cleanly laid metals and a few silicides on 16 semiconductors, and their difference between two semiconductors under one contact was 0.42 eV off (root mean square), or 0.38 eV without two partly finished cases. Diamond, SiC, GaN and ZnO were then set aside, as their barriers had been 0.6 to 1.2 eV off in separate checks of changing the contact, and on the other eleven it was 0.30 eV off, against 0.58 eV for predicting none, with barriers that were 0.16 eV too low on average, and nearly 0.4 eV on ZnS, ZnTe and CdTe. The difference between two contacts on one III–V crystal was worse than predicting none, and so was that between two nitrides or other such compounds on Si or Ge. On Ge, counting a later comparison, six of the seven contacts that were calculated under 0.35 eV measure 0.49 to 0.60. The ordered alloys, InAs, GaSb, AlSb, AlP, BP, BAs, BeTe, CdSe, the polar faces of CdS, compound contacts on any of these but Si and Ge, hole barriers, interface energies and the effect of changing the face are unchecked.", "properties": {"electron barrier": {"bar": "missed, with an error in a change of 0.42 eV, against a bar of 0.40 and 1.50 for predicting no change, once two partly finished cases are counted", "least_change_taken_as_resolved": "0.45 eV"}}, "failed": {"a barrier's change between two contacts on one III–V crystal": "an error in a change of 0.22 eV, against a bar of 0.40 and 0.17 for predicting no change", "a barrier's change between two nitrides or other such compounds on Si or Ge": "an error in a change of 0.36 eV, against a bar of 0.40 and 0.26 for predicting no change"}}, "notes": ["with one cell, the barrier is that of the arrangement found, and another search could give a different one", "arsenic's chemical potential is against its layers as r²SCAN relaxed them, which lie much further apart than in grey arsenic", "every interface is clean and at 0 K; the search lets the outer 3 to 4 Å of each crystal mix, which for a reactive metal can take up most or all of the contact, as that may be only 11 Å thick", "the search is short and can miss the lowest arrangement, and the barriers have no image lowering or band bending", "the k-mesh is shifted to leave out the zone's centre, so states at a band's very edge aren't sampled; a negative barrier means that the Fermi level lies in the band, and its size is rough", "VASP supplied the band edges' small steps from the k-mesh to the true extrema, and the spin–orbit shift"], "electron_barrier_eV": 0.57, "hole_barrier_eV": 1.42, "hse06_band_gap_eV": 1.99, "interface_energy_J_per_m2": 0.26, "values_are": "means over the cells", "cells_without_a_result": 0, "barrier_standard_error_eV": 0.14, "barrier_standard_error_is": "from the 0.14 eV by which such a contact's cells usually scatter", "chemical_potentials_against_the_elements_eV": {"Al": -0.45, "As": -0.8, "Ti": -0.45}, "cells": [{"contact_face": "(110)", "contact_strains_percent": [1.0, -1.3], "area_angstrom2": 45.6, "formula": "Al40As28Ti20", "electron_barrier_eV": 0.57, "hole_barrier_eV": 1.42, "interface_energy_J_per_m2": 0.26, "k_mesh": [4, 4, 1], "largest_force_eV_per_angstrom": 0.036, "relaxation_settled": true, "thickest_mixed_layer_angstrom": 0.0, "contact_atoms": 36, "contact_atoms_over_3.6_angstrom_from_the_semiconductors": 24, "structure_from_the_learned_potential": {"lattice_angstrom": [[4.014, 5.676, 0.0], [-4.014, 5.676, 0.0], [1.999, -0.026, 38.479]], "species": ["Ti", "Ti", "Ti", "Ti", "Al", "Al", "Al", "Al", "Ti", "Ti", "Ti", "Ti", "As", "As", "As", "As", "Al", "Al", "As", "As", "Al", "Al", "Al", "Al", "As", "As", "Al", "As", "Al", "As", "Al", "As", "Al", "As", "Al", "As", "Al", "As", "Al", "As", "Al", "As", "Al", "As", "Al", "As", "Al", "As", "Al", "As", "Al", "As", "Al", "As", "As", "As", "Al", "Al", "Al", "Al", "As", "As", "As", "As", "Ti", "Ti", "Ti", "Ti", "Al", "Al", "Al", "Al", "Ti", "Ti", "Ti", "Ti", "Al", "Al", "Al", "Al", "Ti", "Ti", "Ti", "Ti", "Al", "Al", "Al", "Al"], "cartesian_positions_angstrom": [[0.006, 11.372, -17.427], [0.006, 5.695, -17.427], [0.006, 2.872, -17.405], [0.006, 8.548, -17.405], [-2.002, 7.115, -16.116], [2.012, 7.115, -16.116], [-2.002, 4.248, -15.995], [2.012, 4.248, -15.995], [0.006, 5.621, -14.557], [0.006, 11.297, -14.557], [0.004, 2.811, -14.504], [0.004, 8.487, -14.504], [2.011, 6.953, -13.595], [-2.003, 6.953, -13.595], [0.006, 4.361, -12.208], [0.006, 10.038, -12.208], [2.013, 8.673, -11.862], [-2.001, 8.673, -11.862], [2.013, 7.101, -10.002], [-2.001, 7.101, -10.002], [0.006, 11.366, -10.083], [0.006, 5.69, -10.083], [2.009, 8.521, -7.995], [-2.005, 8.521, -7.995], [0.002, 9.94, -8.07], [0.002, 4.263, -8.069], [0.0, 0.0, -6.021], [-2.007, 7.095, -6.021], [0.0, 5.676, -6.021], [2.007, 7.095, -6.021], [2.007, 2.838, -4.014], [0.0, 9.934, -4.014], [2.007, 8.514, -4.014], [0.0, 4.257, -4.014], [0.0, 0.0, -2.007], [-2.007, 7.095, -2.007], [0.0, 5.676, -2.007], [2.007, 7.095, -2.007], [-2.007, 8.514, 0.0], [0.0, 9.934, 0.0], [-2.007, 2.838, 0.0], [0.0, 4.257, 0.0], [0.0, 0.0, 2.007], [-2.007, 7.095, 2.007], [0.0, 5.676, 2.007], [2.007, 7.095, 2.007], [2.007, 2.838, 4.014], [0.0, 9.934, 4.014], [-2.007, 2.838, 4.014], [0.0, 4.257, 4.014], [0.0, 0.0, 6.021], [-2.007, 7.095, 6.021], [0.0, 5.676, 6.021], [2.007, 7.095, 6.021], [-0.001, 4.242, 8.006], [-0.001, 9.918, 8.006], [-2.008, 8.503, 8.052], [2.005, 8.503, 8.052], [-0.002, 5.822, 9.857], [-0.002, 11.498, 9.857], [-2.009, 7.186, 10.189], [2.005, 7.186, 10.189], [-0.006, 9.772, 11.582], [-0.006, 4.096, 11.582], [-2.012, 5.63, 12.49], [2.002, 5.63, 12.49], [-2.009, 8.439, 12.539], [2.004, 8.439, 12.539], [-0.004, 7.065, 13.976], [-0.004, 1.389, 13.976], [-0.003, 4.258, 14.103], [-0.003, 9.934, 14.102], [2.004, 5.688, 15.389], [-2.01, 5.688, 15.389], [2.005, 8.51, 15.408], [-2.009, 8.51, 15.408], [-0.003, 9.941, 16.841], [-0.003, 1.424, 16.807], [-0.003, 4.265, 16.841], [-0.003, 7.1, 16.807], [-2.009, 5.684, 18.228], [-2.009, 8.523, 18.234], [2.005, 5.684, 18.228], [2.005, 8.523, 18.234], [-0.003, 9.936, 19.653], [-0.003, 1.425, 19.618], [-0.003, 4.26, 19.653], [-0.003, 7.102, 19.618]]}, "structure_relaxed_in_r2scan": {"lattice_angstrom": [[4.014, 5.676, 0.0], [-4.014, 5.676, 0.0], [1.997, -0.018, 38.495]], "species": ["Ti", "Ti", "Ti", "Ti", "Al", "Al", "Al", "Al", "Ti", "Ti", "Ti", "Ti", "As", "As", "As", "As", "Al", "Al", "As", "As", "Al", "Al", "Al", "Al", "As", "As", "Al", "As", "Al", "As", "Al", "As", "Al", "As", "Al", "As", "Al", "As", "Al", "As", "Al", "As", "Al", "As", "Al", "As", "Al", "As", "Al", "As", "Al", "As", "Al", "As", "As", "As", "Al", "Al", "Al", "Al", "As", "As", "As", "As", "Ti", "Ti", "Ti", "Ti", "Al", "Al", "Al", "Al", "Ti", "Ti", "Ti", "Ti", "Al", "Al", "Al", "Al", "Ti", "Ti", "Ti", "Ti", "Al", "Al", "Al", "Al"], "cartesian_positions_angstrom": [[0.007, 11.361, -17.438], [0.007, 5.684, -17.438], [0.007, 2.858, -17.418], [0.007, 8.535, -17.418], [-2.0, 7.114, -16.113], [2.013, 7.114, -16.113], [-2.0, 4.247, -15.996], [2.014, 4.247, -15.996], [0.007, 5.619, -14.56], [0.007, 11.296, -14.56], [0.006, 2.81, -14.532], [0.006, 8.486, -14.533], [2.013, 6.957, -13.589], [-2.0, 6.957, -13.589], [0.007, 4.375, -12.181], [0.007, 10.051, -12.181], [2.013, 8.672, -11.887], [-2.001, 8.672, -11.887], [2.011, 7.111, -9.995], [-2.003, 7.111, -9.996], [0.004, 11.375, -10.086], [0.004, 5.698, -10.086], [2.009, 8.529, -8.006], [-2.005, 8.529, -8.006], [0.002, 9.953, -8.054], [0.002, 4.276, -8.054], [0.0, 0.0, -6.021], [-2.007, 7.095, -6.021], [0.0, 5.676, -6.021], [2.007, 7.095, -6.021], [2.007, 2.838, -4.014], [0.0, 9.934, -4.014], [2.007, 8.514, -4.014], [0.0, 4.257, -4.014], [0.0, 0.0, -2.007], [-2.007, 7.095, -2.007], [0.0, 5.676, -2.007], [2.007, 7.095, -2.007], [-2.007, 8.514, 0.0], [0.0, 9.934, 0.0], [-2.007, 2.838, 0.0], [0.0, 4.257, 0.0], [0.0, 0.0, 2.007], [-2.007, 7.095, 2.007], [0.0, 5.676, 2.007], [2.007, 7.095, 2.007], [2.007, 2.838, 4.014], [0.0, 9.934, 4.014], [-2.007, 2.838, 4.014], [0.0, 4.257, 4.014], [0.0, 0.0, 6.021], [-2.007, 7.095, 6.021], [0.0, 5.676, 6.021], [2.007, 7.095, 6.021], [-0.001, 4.247, 7.99], [-0.001, 9.923, 7.99], [-2.008, 8.508, 8.063], [2.005, 8.508, 8.063], [-0.003, 5.807, 9.881], [-0.003, 11.483, 9.881], [-2.01, 7.186, 10.163], [2.004, 7.186, 10.163], [-0.003, 9.763, 11.575], [-0.003, 4.087, 11.575], [-2.01, 5.618, 12.516], [2.003, 5.618, 12.516], [-2.01, 8.427, 12.544], [2.004, 8.427, 12.544], [-0.004, 7.057, 13.979], [-0.004, 1.38, 13.979], [-0.004, 4.248, 14.097], [-0.004, 9.924, 14.097], [2.003, 5.672, 15.401], [-2.01, 5.672, 15.401], [2.003, 8.497, 15.421], [-2.01, 8.497, 15.421], [-0.004, 9.925, 16.854], [-0.004, 1.408, 16.814], [-0.004, 4.248, 16.854], [-0.004, 7.084, 16.814], [-2.01, 5.669, 18.237], [-2.01, 8.507, 18.241], [2.003, 5.669, 18.237], [2.003, 8.507, 18.241], [-0.004, 9.926, 19.663], [-0.004, 1.413, 19.623], [-0.004, 4.25, 19.663], [-0.004, 7.09, 19.623]]}}], "notes_on_the_results": {"notes": ["the chemical potentials given are in the middle of the range that the two crystals allow; the search could add or remove atoms at those, as if from a reservoir, and the interface energy includes what that gained; had the two crystals been their only source, with pure elements left over, the same cells would give about 0.9 J/m², or less if those elements reacted in turn"]}, "run_times": ["structure search with the learned potential PET-MAD, 4 runs (88 to 208 atoms): 489 to 1,062 s each on 16 vCPUs (AMD EPYC).", "r²SCAN relaxation in our DFT code (88 atoms): 59 s on 16 vCPUs (Intel Xeon).", "r²SCAN single point in our DFT code (88 atoms): 317 s on 16 vCPUs (Intel Xeon)."]}